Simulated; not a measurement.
{"formula": "SrGa2As2O7", "space_group": "R32", "property": "band gap", "method": {"name": "HSE06, without phonons or spin–orbit coupling, but for the values that name the coupling", "program": "dft"}, "notes": ["HSE06's band edges were sought on its k-mesh, at points where the ground state's bands lie at or near their edges, and where its own levels pointed to a narrower gap. So a place that symmetry doesn't fix is usually taken from those bands, and is only rough.", "Coordinates of k are in the reciprocal axes of the conventional cell."], "structure": {"cell": {"a": 5.26, "c": 24.33}, "sites": [["Sr", "3a", 0, 0, 0], ["Ga", "6c", 0, 0, 0.4275], ["As", "6c", 0, 0, 0.231], ["O", "3b", 0, 0, 0.5], ["O", "18f", 0.0209, 0.4006, 0.9353]], "relaxed_in": "r²SCAN", "starting_structure": "a calculated one from the Open Quantum Materials Database"}, "values": {"band_gap_eV": 5.38, "gap_type": "indirect", "valence_top_at": "Γ", "conduction_bottom_at": "near k = (0.33, 0.33, 0)", "least_direct_gap_eV": 5.52, "least_direct_gap_at": "near k = (0.32, 0.3, 1.17)", "band_gap_with_spin_orbit_eV": 5.38}, "ground_state": {"method": "r²SCAN", "program": "dft", "energy_above_hull_meV_per_atom": 10, "band_gap_eV": 4.5, "magnetic_order": "none"}, "notes_on_the_results": {"notes": ["Spin–orbit coupling doesn't change the gap in r²SCAN on this structure, and so is taken not to change HSE06's."], "on_the_method": {"known_error": "In our tests on crystals other than halides to which it gave 4 to 6 eV, HSE06 missed 14 measured band gaps by 0.4 eV on average, nearly always too narrow, and 28 edges of absorption by as much, either way."}}, "run_times": {"this_property": ["HSE06 single point with band energies (12 atoms, 36 k-points, bands at 3 k-points): 22 s on 16 vCPUs (AMD EPYC).", "r²SCAN+SOC single point with band energies (12 atoms, 49 k-points, with a search for the band edges over many further k-points): 25 s on 16 vCPUs (AMD EPYC).", "Together these used 13 vCPU-minutes.", "Of these, the runs added for a study of the band edges with spin–orbit coupling (methods run: r²SCAN+SOC) used 6.7 vCPU-minutes.", "A calculation may also rest on runs that weren't added for it."]}}